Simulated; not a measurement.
{"property": "capture of carriers at a defect's level", "host": "4H-SiC", "formula": "SiC", "space_group": "P6_3mc", "defect": "an interstitial Ag", "symbol": "Ag_i", "level": "(0/-1)", "method": "Every value is calculated by DFT, and not measured, in our plane-wave PAW DFT code. Each is under its method's name: the screened hybrid HSE06; DD-r²SCAN, which is r²SCAN with a share of 1/ε∞ = 0.151 of unscreened exact exchange; the middle-range hybrid HISS; or plain r²SCAN, whose gap is too narrow. The cell has 160 sites, on r²SCAN's lattice, with a shifted 2×2×2 k-mesh and smooth cutoffs centred on 390 eV (HSE06 and HISS) and 420 eV (DD-r²SCAN and r²SCAN). Each charge's start came from a search of many sites, shapes and spins in r²SCAN and HSE06. HSE06 relaxed those starts. To find two states that a downhill path joins, one charge's structure is then given the other charge and relaxed. Each method relaxed both states at those spins, and followed each along the line through the minima, with closed shells kept unpolarised. Lower electronic states were searched for at both minima's structures, and not at the other points. The points take a looser SCF tolerance than the default, which moved a test's energy by under 0.2 meV. Where the carrier leaves its orbital on the defect, the difference of the two curves is extended as a straight line. Levels have Kumagai and Oba's correction (Phys. Rev. B 89, 195205), and count from that method's own band edges. The ions beyond the cell are added, as a second vibration that a point charge displaces, to the relaxation energies, Huang–Rhys factors, light, barriers and cross-sections. Cross-sections follow Alkauskas, Yan and Van de Walle (Phys. Rev. B 90, 075202), on each method's anharmonic curves. All take HSE06's electron–phonon coupling with the bands within 26 meV of the edge, uncorrected for the cell's charge, and a point charge's Sommerfeld factor at HSE06's harmonic mean mass. That analysis is by our own code. There is no spin–orbit coupling, dispersion term, vibrational entropy or narrowing of the gap by vibrations.", "lab_check": {"result": "This kind missed most of the marks that were set before it was compared with measurements. Only its levels passed. The figures are HSE06's, mostly for Si, Ge and GaN, and no gate oxide or silicon nitride was checked.", "levels": "Passed in HSE06 and DD-r²SCAN, and missed in the other two. 55 of 57 were found, and missed by 0.13 eV on average (10% of the gap), and by up to 0.67. DD-r²SCAN's missed by 0.13, HISS's by 0.18 and r²SCAN's by 0.28. Differences within a host missed by 0.14 eV, which is 90% of their mean size, though those over 0.2 eV had the right sign in 93% of pairs. The only three in oxides (Ga₂O₃ and ZnO) were all about 0.4 eV too shallow (34 to 71% of their depth). HSE06's gaps of GaN and AlN are 8% too narrow, and the other hybrids' 5 to 16% too wide. Oxides' gaps may be further off.", "relaxation_energies": "Missed. 20 were too large by 0.17 eV on average (53% of the measured mean), as an offset and not a factor, and the other hybrids' were larger still. In GaN about 0.07 eV of that comes from how the measured ones are defined. Changes within a host were good to 28%, and those over 0.1 eV had the right sign in 96% of pairs. Ten phonon energies were 37% too low, largely as they leave out the ions beyond the cell.", "light": "Missed. All 16 energies were too low, by 0.45 eV on average (17%; DD-r²SCAN's missed by 12% and HISS's by 11%) and by up to 1.3 in ZnO, though changes over 0.2 eV within a host all had the right sign. Ten widths in GaN were within 11% on average, but their order was unreliable.", "cross_sections": "Missed badly. 30 of 44 got a value. The 16 that release under three times their relaxation energy were off by a median factor of 10, and by up to 10⁵. The other 14 were off by a median factor of about 6,000, and by up to 10¹⁰ or more, nearly all too low, as were all 7 at attractive centres.", "barriers": "Missed. The cross-sections' own had a value for only 11, which missed by 0.02 eV on average, or as much as their size. Of the 16 classical barriers on the curves, 8 were under 0.1 eV, and the rest were 0.12 to 2.3 eV. So a high barrier or a small cross-section here doesn't show that the real capture is slow."}, "known_error": "A random sample, of 69 levels of 25 defects, was repeated in HSE06 in a cell about twice as large, at one k-point. In gaps over 2 eV the levels moved by 0.3% of the gap on average, the relaxation energies by 1.5% of their mean and the barriers by 5% of theirs. In narrower gaps those were 1.3%, 7% and 27%, the last mostly in a few cases. Cross-sections typically moved under twofold, but at worst by over 10⁵ (in Ge). By the later, fuller set of those repeats, about one in nine distances between the minima, and one in seven Huang–Rhys factors, moved by 10% or more. Searching 26 crossings in all coordinates changed their barriers by about 20% of their mean, and lowered 5 by over 0.1 eV. In a small cell, VASP's HSE06 repeated 172 sums of the two relaxation energies to 0.3% of their mean in the wider gaps, and to 0.5% in the narrower. In one more it ended in another electronic state, and was 55% higher. A barrier that rests on an extended curve is rough. Searching 47 defects again, with three times the random moves, found a state that was over 0.1 eV lower at 5 of their 154 stable charges (3%), all in oxides.", "definitions": "Q is the mass-weighted distance along the straight line from the higher charge's minimum (x = 0) to the lower's (x = 1). A charge's relaxation energy is its energy at the other's structure above its own minimum. Its phonon energy is from the cell's curvature along Q about that minimum, and its Huang–Rhys factor counts the phonons in its relaxation. A barrier on the curves is the least classical energy at which the two states meet, with the carrier at its band's edge. Tunnelling or a crossing off the line can make a real activation energy far lower, and a repulsive centre's field adds to it. Marcus's is (released − λ)²/4λ, for the mean relaxation energy λ, where the two are within twofold. A capture is inverted if it releases more than the final charge's relaxation energy. Light's energies are vertical ones, between the level and that band's edge. They're given where they lie in the gap and both charges keep the carrier on the defect, and don't show that it glows. A width is at half height, for a Gaussian. It takes one vibration along the line for all those in the cell, and so is narrower than they would give wherever soft and stiff ones both take part. A cross-section is for direct capture by many phonons alone, into one final structure, and is the coefficient over √(3kT/m), with the density-of-states mass. It leaves out capture through excited or hydrogen-like states, other vibrations, Auger capture and light, so a real one can be far larger. The carrier is taken to be in its band, though many oxides trap holes by themselves. A host's atom between the sites, with an empty site beside it, has sometimes just swung aside by about 1 Å, with its bonds whole. A small v is a vacancy.", "notes_with_values_in_HSE06_unless_they_name_another_method": ["Some of these results are doubtful; see the notes after them."], "band_gap_eV": {"HSE06": 3.14, "DD-r²SCAN": 3.5, "HISS": 3.68, "r²SCAN": 2.61}, "level_above_valence_band_eV": {"HSE06": 2.08, "DD-r²SCAN": 2.28, "HISS": 2.44, "r²SCAN": 1.72}, "distance_between_the_minima_u½Å": {"HSE06": 0.97, "DD-r²SCAN": 1.0, "HISS": 0.99, "r²SCAN": 1.01}, "longest_move_of_an_atom_Å": {"HSE06": 0.09, "DD-r²SCAN": 0.09, "HISS": 0.09, "r²SCAN": 0.09}, "part_of_each_relaxation_energy_from_ions_beyond_the_cell_eV": 0.09, "states": [{"charge": 0, "net_spin_μB": 1, "structure_in_HSE06": "One Si lies between the sites, with 3 C at 1.81 to 1.93 Å, 1 Ag at 2.25 Å and 5 Si at 2.36 to 2.59 Å. One Ag lies 0.43 Å from a 4-fold site of Si, with 4 C at 2.05 to 2.45 Å and 1 Si at 2.25 Å. Those two atoms are 2.25 Å apart.", "relaxation_energy_eV": {"HSE06": 0.43, "DD-r²SCAN": 0.46, "HISS": 0.49, "r²SCAN": 0.42}, "phonon_energy_meV": {"HSE06": 54, "DD-r²SCAN": 55, "HISS": 57, "r²SCAN": 51}, "Huang_Rhys_factor": {"HSE06": 7.1, "DD-r²SCAN": 7.6, "HISS": 7.7, "r²SCAN": 7.2}}, {"charge": -1, "net_spin_μB": 0, "structure_in_HSE06": "One Si lies between the sites, with 3 C at 1.84 to 1.96 Å, 1 Ag at 2.27 Å and 5 Si at 2.34 to 2.45 Å. One Ag lies 0.38 Å from a 4-fold site of Si, with 4 C at 2.07 to 2.41 Å and 1 Si at 2.27 Å. Those two atoms are 2.27 Å apart.", "relaxation_energy_eV": {"HSE06": 0.4, "DD-r²SCAN": 0.43, "HISS": 0.46, "r²SCAN": 0.4}, "phonon_energy_meV": {"HSE06": 56, "DD-r²SCAN": 56, "HISS": 59, "r²SCAN": 53}, "Huang_Rhys_factor": {"HSE06": 6.4, "DD-r²SCAN": 6.8, "HISS": 7.0, "r²SCAN": 6.5}}], "electron_capture": {"reaction": "Ag_i(0) + e⁻ → Ag_i(-1)", "centre": "neutral", "energy_released_eV": {"HSE06": 1.06, "DD-r²SCAN": 1.23, "HISS": 1.24, "r²SCAN": 0.88}, "Marcus's_barrier_eV": {"HSE06": 0.25, "DD-r²SCAN": 0.34, "HISS": 0.31, "r²SCAN": 0.14}, "emitted_light_eV": {"HSE06": 0.66, "DD-r²SCAN": 0.8, "HISS": 0.78, "r²SCAN": 0.49}, "its_width_at_0_K_eV": {"HSE06": 0.37, "DD-r²SCAN": 0.38, "HISS": 0.4, "r²SCAN": 0.37}, "absorbed_light_that_frees_the_carrier_eV": {"HSE06": 1.49, "DD-r²SCAN": 1.69, "HISS": 1.73, "r²SCAN": 1.3}, "direct_multiphonon_cross_section_at_300_K_cm²": {"HSE06": 9.7e-17, "DD-r²SCAN": 1.8e-17, "HISS": 2.7e-17, "r²SCAN": 7.4e-16}, "its_range_among_the_hybrids_in_decades": 0.7, "in_HSE06": {"coupling_eV_per_u½Å": 0.081, "coupling_taken_at": "Ag_i(-1)", "Sommerfeld_factor_at_300_K": 1.0, "coefficient_at_300_K_cm³_per_s": 1.9e-09, "cross_section_cm²": {"150 K": 9.4e-17, "450 K": 1.4e-16}, "its_activation_energy_near_300_K_eV": 0.01}}, "hole_capture": {"reaction": "Ag_i(-1) + h⁺ → Ag_i(0)", "centre": "attractive", "energy_released_eV": {"HSE06": 2.08, "DD-r²SCAN": 2.28, "HISS": 2.44, "r²SCAN": 1.72}, "barrier_rests_on_an_extended_curve_in": "HSE06, DD-r²SCAN, HISS and r²SCAN", "Marcus's_barrier_eV": {"HSE06": 1.67, "DD-r²SCAN": 1.88, "HISS": 2.05, "r²SCAN": 1.06}, "emitted_light_eV": {"HSE06": 1.65, "DD-r²SCAN": 1.81, "HISS": 1.95, "r²SCAN": 1.3}, "its_width_at_0_K_eV": {"HSE06": 0.41, "DD-r²SCAN": 0.42, "HISS": 0.44, "r²SCAN": 0.39}, "absorbed_light_that_frees_the_carrier_eV": {"HSE06": 2.49, "DD-r²SCAN": 2.71, "HISS": 2.9, "r²SCAN": 2.12}, "doubts_on_the_cross_section": "In HSE06 the capture releases over three times its relaxation energy, where one vibration gives far too little, and other routes usually take over. An attractive centre often captures much faster through its hydrogen-like states.", "direct_multiphonon_cross_section_at_300_K_cm²": {"HSE06": "under 1e-24", "DD-r²SCAN": "under 1e-24", "HISS": "under 1e-24", "r²SCAN": 2e-22}, "in_HSE06": {"coupling_eV_per_u½Å": 0.0027, "coupling_taken_at": "Ag_i(0)", "Sommerfeld_factor_at_300_K": 13.0}}, "agreement_between_methods": {"the_level_lies": {"in the gap's upper half": "HSE06, DD-r²SCAN, HISS and r²SCAN"}, "the_lower_barrier_on_the_curves_is": {"the electron's": "HSE06, DD-r²SCAN, HISS and r²SCAN"}, "the_electron's_capture_is": {"inverted": "HSE06, DD-r²SCAN, HISS and r²SCAN"}, "the_hole's_capture_is": {"inverted": "HSE06, DD-r²SCAN, HISS and r²SCAN"}, "range_of_λ_among_the_hybrids_as_percent_of_its_mean": 13}, "atoms_in_HSE06": {"orbital_that_takes_the_carrier": "By Löwdin's projections at x = 0.5 and one k-point, which can make like atoms differ, it has 36% on Si1 (mostly p), and 6% on the half of the atoms that is furthest from the defect.", "bonds_and_near_distances_that_change_most_Å_from_0_to_-1": ["Si1–Si6 2.591 → 2.447", "Si1–Si5 2.419 → 2.335", "Si1–Si4 2.419 → 2.336", "Si7–C3 1.982 → 1.934", "Si6–C7 1.876 → 1.921", "C1–Ag1 2.454 → 2.411"], "columns": "atom | place at x = 0, in Å from the defect's middle | move to x = 1, in Å | moments at x = 0 and 1, in μB | Bader charges likewise", "nearest_atoms": ["Ag1 | 0.82 0.47 0.60 | -0.04 -0.02 -0.02 | 0.01 0.00 | 0.12 0.13", "Si1 | -0.82 -0.47 -0.60 | -0.03 -0.02 -0.08 | 0.27 0.00 | 2.26 1.72", "C1 | -1.28 1.27 -0.39 | 0.01 0.01 0.02 | 0.04 0.00 | -2.85 -2.85", "C2 | 0.46 -1.74 -0.39 | 0.01 0.00 0.02 | 0.04 0.00 | -2.85 -2.85", "C3 | -2.47 -1.43 -0.29 | -0.04 -0.02 0.02 | 0.04 0.00 | -2.93 -2.93", "C4 | 0.51 0.29 2.62 | 0.01 0.00 0.00 | 0.01 0.00 | -2.62 -2.65", "Si2 | -1.01 -2.59 0.42 | 0.00 0.02 0.00 | 0.01 0.00 | 2.86 2.85", "Si3 | -2.75 0.42 0.42 | 0.01 -0.01 0.00 | 0.01 0.00 | 2.86 2.85", "Si4 | 0.53 -1.55 -2.29 | -0.03 0.03 0.01 | 0.06 0.00 | 2.83 2.83", "Si5 | -1.08 1.24 -2.29 | 0.01 -0.04 0.01 | 0.06 0.00 | 2.83 2.83", "Si6 | -2.55 -1.47 -2.26 | 0.05 0.03 0.03 | 0.07 0.00 | 2.81 2.80", "C6 | 0.53 0.31 -2.81 | 0.04 0.02 -0.04 | 0.05 0.00 | -2.79 -2.80", "Si7 | -4.09 -2.36 0.36 | 0.00 0.00 0.01 | 0.02 0.00 | 2.83 2.84"]}, "curves_in_HSE06": {"columns": "x | Q in u½Å | the cell's energy in eV above its own minimum, of Ag_i(0) | of Ag_i(-1). Brackets mark a point that the curve leaves out, as one charge's electrons are changing their state there or before it, and a dash one that wasn't obtained.", "points": ["-3.07 | -2.98 | 2.580 | (3.847)", "-2.19 | -2.12 | 1.379 | 2.530", "-1.39 | -1.35 | 0.584 | 1.538", "-0.65 | -0.63 | 0.133 | 0.794", "0.00 | 0.00 | 0.000 | 0.313", "0.25 | 0.24 | 0.021 | 0.181", "0.50 | 0.49 | 0.083 | 0.083", "0.75 | 0.73 | 0.189 | 0.021", "1.00 | 0.97 | 0.340 | 0.000", "1.65 | 1.60 | 0.945 | 0.155", "2.26 | 2.19 | (1.760) | 0.621", "2.85 | 2.77 | – | 1.419", "3.46 | 3.36 | – | 2.620"]}, "host_crystal": {"primitive_cell_Å": ["3.0779 0.0000 0.0000", "-1.5390 2.6655 0.0000", "0.0000 0.0000 10.0772"], "supercell_matrix": [[0, 4, 0], [2, -1, -1], [-5, -2, 0]], "nearest_image_Å": 12.3, "means_over_directions_in_r²SCAN": {"optical_permittivity": 6.64, "static_permittivity": 10.0, "mean_longitudinal_optical_phonon_meV": 121}, "masses_of_one_band_and_valley_in_HSE06": {"electron": {"density_of_states": 0.35, "harmonic_mean": 0.34}, "hole": {"density_of_states": 1.6, "harmonic_mean": 0.68}}}, "notes_on_the_results": {"notes_with_values_in_HSE06_unless_they_name_another_method": ["This Ag_i(0) lies 0.28 eV above the lowest that was found at that charge, and so is metastable. The level between the two charges' lowest states is at 2.36 eV from the valence band's edge.", "Ag_i(0) is never the lowest charge (a negative U), by at least 0.04 eV: +1 and -1 are equal at 2.40 eV from the valence band's edge.", "In Ag_i(-1) the added Ag has taken a site of Si, and the atom between the sites is the Si that it ousted."]}, "run_times": ["HSE06 relaxation and search for lower electronic states in our DFT code, 4 runs (161 atoms): 23 to 44 s each on one H100.", "HSE06 in our DFT code: both charges' relaxations, the points of both curves, and the searches for lower electronic states (161 atoms): 202 s on one H100.", "HSE06 relaxation of the perfect supercell, and band edges in the primitive cell, in our DFT code (160 atoms): 12 s on one H200.", "HSE06 electron–phonon couplings with the band edges in our DFT code (161 atoms): 103 s on one H100.", "DD-r²SCAN in our DFT code: both charges' relaxations, the points of both curves, and the searches for lower electronic states (161 atoms): 200 s on one H100.", "DD-r²SCAN relaxation of the perfect supercell, and band edges in the primitive cell, in our DFT code (160 atoms): 17 s on one H200.", "HISS in our DFT code: both charges' relaxations, the points of both curves, and the searches for lower electronic states (161 atoms): 201 s on one H100.", "HISS relaxation of the perfect supercell, and band edges in the primitive cell, in our DFT code (160 atoms): 33 s on one H200.", "r²SCAN in our DFT code: both charges' relaxations, the points of both curves, and the searches for lower electronic states (161 atoms): 858 s on 32 vCPUs (AMD EPYC 9755).", "r²SCAN relaxation of the perfect supercell, and band edges in the primitive cell, in our DFT code (160 atoms): 19 s on 32 vCPUs (AMD EPYC)."]}